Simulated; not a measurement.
{"formula": "Mg2V2O7", "space_group": "P-1", "property": "relaxed structure and formation energy", "method": {"name": "r²SCAN", "program": "dft", "known_error": "On oxides and halides in our tests, it missed measured formation enthalpies by 0.07 eV per atom and volumes by 1% on average. Its competing phases and elements may have used one too. Put on one zero, their energies agreed within 0.13 meV per atom in nine of ten, but about one magnetic run in fifty ended in another state."}, "notes": ["A learned potential took the relaxation's first steps, and DFT finished it. No distortion of lower symmetry was looked for, except any that an order of spins or orbitals brings, so the crystal may be unstable against one.", "The hull is built from a list of measured and predicted phases of these elements, in the same method. Most of those were relaxed by a learned potential and then loosely by DFT, which in a few left the potential's cell as it was.", "In our tests the cohesive energies of 22 transition metals missed by 0.4 eV per atom on average, and a compound carries its elements' errors in proportion.", "A label such as Mg1 counts that element's sites, in the structure's order.", "The formation energy is relative to hcp Mg, bcc V and O₂ molecules.", "A real form can lie above another if it is made at high pressure or temperature. DFT can also misrank two forms, as r²SCAN puts rutile above anatase, and hcp Co above bcc.", "In our tests on thirteen oxides of pentavalent V, the gap in r²SCAN was from 13% narrower than the measured one to 30% wider, and more often wider."], "caution": "Some of these results are doubtful; see the notes after them.", "structure": {"cell": {"a": 4.93, "b": 5.407, "c": 10.593, "alpha": 101.01, "beta": 102.38, "gamma": 98.56}, "sites": [["Mg", "2i", 0.012, 0.2896, 0.084], ["Mg", "2i", 0.0738, 0.2869, 0.5832], ["V", "2i", 0.3575, 0.2905, 0.8634], ["V", "2i", 0.4621, 0.1524, 0.3598], ["O", "2i", 0.1325, 0.4599, 0.7863], ["O", "2i", 0.1925, 0.0784, 0.933], ["O", "2i", 0.2095, 0.0543, 0.4379], ["O", "2i", 0.2642, 0.6147, 0.5402], ["O", "2i", 0.2929, 0.5813, 0.0449], ["O", "2i", 0.317, 0.2636, 0.2345], ["O", "2i", 0.3981, 0.1193, 0.7096]], "relaxed_in": "r²SCAN", "before_relaxation": {"source": "a measured one from the Crystallography Open Database", "space_group": "P-1", "cell": {"a": 4.912, "b": 5.414, "c": 10.669, "alpha": 100.36, "beta": 102.83, "gamma": 98.58}, "sites": [["Mg", "2i", 0.0095, 0.2907, 0.0837], ["Mg", "2i", 0.0771, 0.285, 0.5831], ["V", "2i", 0.3593, 0.286, 0.8614], ["V", "2i", 0.4629, 0.1511, 0.3607], ["O", "2i", 0.1364, 0.4507, 0.7877], ["O", "2i", 0.1956, 0.0772, 0.9334], ["O", "2i", 0.2109, 0.053, 0.4386], ["O", "2i", 0.2648, 0.6137, 0.5412], ["O", "2i", 0.2911, 0.583, 0.0477], ["O", "2i", 0.3135, 0.2591, 0.2349], ["O", "2i", 0.3945, 0.1186, 0.7075]]}}, "values": {"formation_energy_eV_per_atom": -2.774, "energy_above_hull_meV_per_atom": 9, "cohesive_energy_eV_per_atom": 5.74, "band_gap_eV": 3.12, "gap_is_direct": false, "least_direct_gap_eV": 3.14, "density_g_per_cm3": 3.28, "volume_Å3_per_atom": 12.06, "magnetic_order": "none", "dimensions_of_bonding": 3, "is_polar": false, "nearest_neighbours_Å": {"V–O": 1.63, "Mg–O": 1.99}, "neighbours": {"Mg1": "6 O at 1.99 to 2.21 Å [MgO₆ octahedron, uneven bonds, angles 77 to 109°]", "Mg2": "6 O at 2.06 to 2.27 Å", "V1": "5 O (4 at 1.68 to 1.78 and 1 at 2.35 Å)", "V2": "4 O at 1.63 to 1.81 Å [VO₄ tetrahedron, uneven bonds, angles 106 to 114°]", "O1, O2, O3 and O4": "1 V at 1.68 to 1.71 Å and 2 Mg at 2.05 to 2.21 Å", "O5": "2 V at 1.75 and 2.35 Å and 2 Mg at 2.10 Å", "O6": "1 V at 1.63 Å and 1 Mg at 1.99 Å", "O7": "2 V at 1.78 and 1.81 Å (141° apart) and 1 Mg at 2.27 Å"}, "shortest_distances_of_other_pairs_Å": {"Mg–V": 2.99, "Mg–Mg": 3.15, "V–V": 3.21}, "lowest_mixture_of_other_formulas": [{"formula": "Mg3V2O8", "space_group": "Cmce", "share_of_atoms": 0.591, "formation_energy_eV_per_atom": -2.839, "structure_is_from": "the Materials Project"}, {"formula": "MgV2O6", "space_group": "C2/c", "share_of_atoms": 0.409, "formation_energy_eV_per_atom": -2.676, "structure_is_by_analogy": true}], "energy_above_that_mixture_meV_per_atom": -1}, "measured": ["Measured at an unlisted temperature: a = 4.912 Å, b = 5.414 Å, c = 10.669 Å, α = 100.36°, β = 102.83° and γ = 98.58° (Gopal and Calvo, Acta Crystallographica B, 1974; COD 9007599). The relaxed volume is 0.5% smaller. In the measured cell, the relaxed fractional coordinates put every atom within 0.06 Å of its measured place.", "The measured isotropic chemical shift of its V atoms is −566.5 ppm, relative to liquid VOCl₃, as a mean over sites at −639 and −494 ppm (quoted by Truflandier et al., arXiv:cond-mat/0703553, 2007).", "The measured span of the chemical-shift tensor of its V atoms is 406.1 ppm, at the wider of two vanadium sites (quoted by Truflandier et al., arXiv:cond-mat/0703553, 2007).", "Measured: density 3.26 g/cm³ (triclinic, calculated from X-ray cell).", "Measured: density 3.1 g/cm³ (triclinic, observed density).", "Measured: density 3.1 g/cm³ (triclinic).", "Measured: formation enthalpy -2835.9 kJ/mol (triclinic, 298 K).", "Measured: formation enthalpy -2835 kJ/mol (298 K, Kubaschewski's thermochemical tables).", "Measured: volume 12.13 Å³/atom (diffraction)."], "notes_on_the_results": {"notes": ["Through its 6 O, Mg1 shares edges with 2 Mg and 2 V, and corners with 1 Mg (Mg–O–Mg 144°) and 4 V. Through its 6 O, Mg2 shares edges with 2 Mg and 1 V, and corners with 1 Mg (Mg–O–Mg 144°) and 5 V. Through its 5 O, V1 shares edges with 3 Mg and 1 V, and corners with 3 Mg and 1 V (V–O–V 141°). Through its 4 O, V2 shares corners with 6 Mg and 1 V (V–O–V 141°).", "The crystal lies 9 meV per atom above another structure of this formula, a measured one (COD 9009746) in space group P2_1/c. That structure has a formation energy of −2.782 eV per atom and 11.7 Å³ per atom, and is listed with 44 atoms in its primitive cell. On its own mesh of k-points, that structure's gap is 3.6 eV in r²SCAN.", "The MgV₂O₆ in the mixture lies 13 meV per atom below a measured form, which is in space group C2/m (COD 1522587).", "The relaxed crystal is itself among the listed phases, one from the Materials Project, and the Materials Project or the COD lists a sample in its space group.", "No moments survive from a start with parallel spins.", "The band gap is indirect, from Γ to the zone-boundary point k = (0, 0, 0.5). The least direct gap lies at Γ. Here k is in the reciprocal axes of the conventional cell."]}, "run_times": {"relaxation_and_ground_state": ["The learned potential PET-OMat, first guess at the structure, which DFT may not use (22 atoms): 10 s on 4 vCPUs (Intel Xeon).", "r²SCAN single point (22 atoms, 40 k-points, spin-polarised): 25 s on 4 vCPUs (Intel Xeon Platinum 8375C).", "r²SCAN single point (22 atoms, 168 k-points): 9 s on 16 vCPUs (AMD EPYC).", "r²SCAN relaxation (22 atoms, 40 k-points, 8 steps): 25 s on 4 vCPUs (Intel Xeon 6975P-C).", "r²SCAN single point with band energies (22 atoms, 40 k-points, bands at 143 k-points): 3 s on one H100 GPU.", "r²SCAN single point with band energies (22 atoms, 40 k-points, bands at 15 k-points): 23 s on 4 vCPUs (Intel Xeon Platinum 8488C).", "Together these used 7.9 vCPU-minutes and 3 s of an H100."]}}